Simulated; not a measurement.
{"material": "Ir(111) on MoSi₂(001) (molybdenum disilicide structure)", "family": "metal films on ceramics with which they would react", "design": {"metal": "Ir(111)", "substrate": "MoSi2(001)"}, "interface": "Ir(111) on MoSi₂(001) (molybdenum disilicide structure)", "metal_structure": "fcc", "model": "A clean film on a clean face, at 0 K. It is strained to a common cell with at least six of its atoms to a layer, and never to a smaller one or a multiple of that, even where the two lattices match, so it usually meets the face at many different sites. The work of adhesion is the work to part them, or twice the metal's surface energy if that is less. The contact angle follows from it by the Young–Dupré equation.", "method": "r²SCAN+rVV10 with PAW at 450 eV, in the DFT code. The learned potential PET-MAD searched for the face's reconstruction and the film's placing, and DFT relaxed the lowest that it found, with the ceramic's lower half held and the film's outer layers rigid. There is no dipole correction. Each material's crystal and surface energy, and an insulator's band edges, were calculated once beforehand, and aren't among this design's timed runs.", "check_against_measurements": {"summary": "This method failed its check. On 45 pairs that would react, changes in the work of adhesion were 1.3 J/m² from those of liquid drops, mostly read at second hand, where 0.45 was allowed and predicting none gives 0.94. Under half of the large changes had the right sign. The drops' works were divided by 0.78, for temperature. A real drop lies on the products of its reaction, while this film lies on the unreacted crystal. The angle was not scored, and the height and any barrier are unchecked.", "properties": {}}, "work_of_adhesion_J_per_m2": 4.96, "work_to_part_J_per_m2": 4.96, "work_to_part_before_sides_relax_J_per_m2": 5.26, "work_to_part_by_PET_MAD_J_per_m2": 3.99, "given_back_as_sides_relax_J_per_m2": {"film": 0.28, "ceramic": 0.02}, "contact_angle_degrees": 45, "metal_surface_energy_J_per_m2": 2.91, "ceramic_surface_energy_mean_of_both_faces_J_per_m2": 2.74, "first_layer_above_highest_ceramic_atom_angstrom": 1.83, "first_layer_to_nearest_ceramic_atom": {"Ir–Si": {"least_angstrom": 2.31, "mean_angstrom": 2.32, "film_atoms": 11, "film_atoms_near_the_least": 11, "near_means_within_angstrom": 0.35}, "Ir–Mo": {"least_angstrom": 3.28, "mean_angstrom": 3.37, "film_atoms": 11, "film_atoms_near_the_least": 11, "near_means_within_angstrom": 0.35}}, "in_the_top_angstrom_of_a_cell_of_the_bare_face": "1 Si", "area_angstrom2": 71.5, "film_principal_strains": [0.0611, -0.0373], "angle_as_laid_between_film_shortest_in_plane_bond_and_face_shortest_repeat_degrees": 12.5, "k_mesh": [6, 2, 1], "crystals": ["MoSi₂ is indexed in I4/mmm, with a = 3.197 Å, c = 7.811 Å, as DFT relaxed it. It started from the Crystallography Open Database's entry 1010282, which PET-MAD relaxed first."], "structure_relaxed_by_PET_MAD": {"cell_angstrom": [[3.197, 3.197, 0.0], [-12.787, 9.59, 0.0], [0.0, 0.0, 29.737]], "elements": ["Si", "Si", "Si", "Si", "Si", "Si", "Si", "Mo", "Mo", "Mo", "Mo", "Mo", "Mo", "Mo", "Si", "Si", "Si", "Si", "Si", "Si", "Si", "Si", "Si", "Si", "Si", "Si", "Si", "Si", "Mo", "Mo", "Mo", "Mo", "Mo", "Mo", "Mo", "Si", "Si", "Si", "Si", "Si", "Si", "Si", "Si", "Si", "Si", "Si", "Si", "Si", "Si", "Mo", "Mo", "Mo", "Mo", "Mo", "Mo", "Mo", "Si", "Si", "Si", "Si", "Si", "Si", "Si", "Ir", "Ir", "Ir", "Ir", "Ir", "Ir", "Ir", "Ir", "Ir", "Ir", "Ir", "Ir", "Ir", "Ir", "Ir", "Ir", "Ir", "Ir", "Ir", "Ir", "Ir", "Ir", "Ir", "Ir", "Ir", "Ir", "Ir", "Ir", "Ir", "Ir", "Ir", "Ir", "Ir", "Ir", "Ir", "Ir", "Ir", "Ir", "Ir", "Ir", "Ir", "Ir", "Ir", "Ir"], "positions_angstrom": [[-7.992, 11.189, 5.5], [-4.795, 7.992, 5.5], [-7.992, 7.992, 5.5], [-1.598, 4.795, 5.5], [-4.795, 4.795, 5.5], [1.598, 1.599, 5.5], [-1.598, 1.599, 5.5], [-9.59, 9.59, 6.724], [-6.393, 6.394, 6.724], [-6.393, 9.59, 6.724], [-3.197, 3.197, 6.724], [-3.197, 6.394, 6.724], [0.0, 0.0, 6.724], [0.0, 3.197, 6.724], [-7.992, 11.189, 8.0], [-4.795, 7.992, 8.0], [-7.992, 7.992, 8.0], [-1.598, 4.795, 8.0], [-4.795, 4.795, 8.0], [1.599, 1.599, 8.0], [-1.598, 1.599, 8.0], [-9.59, 9.59, 9.302], [-6.393, 6.394, 9.302], [-6.393, 9.59, 9.302], [-3.196, 3.197, 9.302], [-3.196, 6.394, 9.302], [0.0, 0.0, 9.302], [0.0, 3.197, 9.302], [-7.992, 11.189, 10.603], [-4.795, 7.992, 10.603], [-7.992, 7.992, 10.603], [-1.598, 4.795, 10.603], [-4.795, 4.795, 10.603], [1.598, 1.598, 10.603], [-1.598, 1.598, 10.603], [-9.596, 9.589, 11.898], [-6.385, 6.403, 11.895], [-6.389, 9.587, 11.889], [-3.199, 3.191, 11.898], [-3.2, 6.398, 11.889], [0.001, -0.0, 11.893], [-0.002, 3.198, 11.893], [-7.986, 11.174, 13.197], [-4.778, 8.008, 13.211], [-7.998, 8.001, 13.19], [-1.615, 4.8, 13.197], [-4.787, 4.789, 13.19], [1.588, 1.6, 13.203], [-1.597, 1.588, 13.202], [-9.61, 9.587, 14.476], [-6.369, 6.419, 14.464], [-6.384, 9.582, 14.472], [-3.202, 3.177, 14.475], [-3.206, 6.404, 14.472], [-12.773, 9.574, 14.473], [-0.017, 3.212, 14.472], [-7.958, 11.122, 15.707], [-4.759, 8.028, 15.778], [-7.984, 7.973, 15.683], [-1.664, 4.824, 15.708], [-4.811, 4.798, 15.683], [-11.283, 11.257, 15.718], [-1.53, 1.504, 15.717], [-9.16, 13.786, 17.665], [-9.666, 11.189, 17.386], [-11.182, 15.904, 17.39], [-11.784, 13.215, 17.663], [-16.308, 14.674, 17.585], [-13.748, 15.305, 17.72], [-18.462, 16.702, 17.692], [-15.804, 17.282, 17.524], [-20.486, 18.85, 17.587], [-17.879, 19.357, 17.526], [-19.859, 21.412, 17.72], [-11.22, 11.714, 19.868], [-8.606, 12.308, 19.871], [-13.264, 13.77, 19.87], [-10.663, 14.352, 19.867], [-15.298, 15.823, 19.868], [-12.654, 16.398, 19.876], [-17.335, 17.828, 19.869], [-14.708, 18.404, 19.865], [-19.341, 19.864, 19.869], [-19.956, 17.258, 19.866], [-21.962, 19.312, 19.876], [-10.128, 12.83, 22.024], [-10.709, 10.215, 22.024], [-12.162, 14.864, 22.024], [-12.743, 12.249, 22.024], [-14.196, 16.899, 22.024], [-14.778, 14.283, 22.024], [-16.231, 18.933, 22.024], [-16.812, 16.318, 22.024], [-18.265, 20.967, 22.024], [-18.846, 18.352, 22.024], [-20.88, 20.386, 22.024], [-9.062, 13.896, 24.237], [-9.643, 11.28, 24.237], [-11.096, 15.93, 24.237], [-11.678, 13.315, 24.237], [-16.327, 14.768, 24.237], [-13.712, 15.349, 24.237], [-18.362, 16.802, 24.237], [-15.746, 17.383, 24.237], [-20.396, 18.836, 24.237], [-17.78, 19.417, 24.237], [-19.815, 21.452, 24.237]]}, "structure_relaxed_by_DFT": {"cell_angstrom": [[3.197, 3.197, 0.0], [-12.787, 9.59, 0.0], [0.0, 0.0, 29.737]], "elements": ["Si", "Si", "Si", "Si", "Si", "Si", "Si", "Mo", "Mo", "Mo", "Mo", "Mo", "Mo", "Mo", "Si", "Si", "Si", "Si", "Si", "Si", "Si", "Si", "Si", "Si", "Si", "Si", "Si", "Si", "Mo", "Mo", "Mo", "Mo", "Mo", "Mo", "Mo", "Si", "Si", "Si", "Si", "Si", "Si", "Si", "Si", "Si", "Si", "Si", "Si", "Si", "Si", "Mo", "Mo", "Mo", "Mo", "Mo", "Mo", "Mo", "Si", "Si", "Si", "Si", "Si", "Si", "Si", "Ir", "Ir", "Ir", "Ir", "Ir", "Ir", "Ir", "Ir", "Ir", "Ir", "Ir", "Ir", "Ir", "Ir", "Ir", "Ir", "Ir", "Ir", "Ir", "Ir", "Ir", "Ir", "Ir", "Ir", "Ir", "Ir", "Ir", "Ir", "Ir", "Ir", "Ir", "Ir", "Ir", "Ir", "Ir", "Ir", "Ir", "Ir", "Ir", "Ir", "Ir", "Ir", "Ir", "Ir"], "positions_angstrom": [[-7.992, 11.189, 5.5], [-4.795, 7.992, 5.5], [-7.992, 7.992, 5.5], [-1.598, 4.795, 5.5], [-4.795, 4.795, 5.5], [1.598, 1.599, 5.5], [-1.598, 1.599, 5.5], [-9.59, 9.59, 6.724], [-6.393, 6.394, 6.724], [-6.393, 9.59, 6.724], [-3.197, 3.197, 6.724], [-3.197, 6.394, 6.724], [0.0, 0.0, 6.724], [0.0, 3.197, 6.724], [-7.992, 11.189, 8.0], [-4.795, 7.992, 8.0], [-7.992, 7.992, 8.0], [-1.598, 4.795, 8.0], [-4.795, 4.795, 8.0], [1.599, 1.599, 8.0], [-1.598, 1.599, 8.0], [-9.59, 9.59, 9.302], [-6.393, 6.394, 9.302], [-6.393, 9.59, 9.302], [-3.196, 3.197, 9.302], [-3.196, 6.394, 9.302], [0.0, 0.0, 9.302], [0.0, 3.197, 9.302], [-7.992, 11.189, 10.603], [-4.795, 7.992, 10.603], [-7.992, 7.992, 10.603], [-1.598, 4.795, 10.603], [-4.795, 4.795, 10.603], [1.598, 1.598, 10.603], [-1.598, 1.598, 10.603], [-9.595, 9.591, 11.903], [-6.391, 6.396, 11.904], [-6.39, 9.587, 11.9], [-3.195, 3.192, 11.903], [-3.2, 6.397, 11.9], [-0.001, 0.001, 11.9], [0.001, 3.196, 11.9], [-7.989, 11.179, 13.213], [-4.79, 7.997, 13.228], [-7.996, 7.999, 13.205], [-1.608, 4.798, 13.213], [-4.788, 4.791, 13.205], [1.592, 1.6, 13.214], [-1.597, 1.592, 13.214], [-9.606, 9.591, 14.491], [-6.384, 6.403, 14.491], [-6.389, 9.585, 14.499], [-3.196, 3.181, 14.491], [-3.201, 6.398, 14.498], [-12.779, 9.585, 14.49], [-0.005, 3.205, 14.491], [-7.981, 11.146, 15.721], [-4.788, 7.998, 15.778], [-7.999, 7.986, 15.682], [-1.64, 4.804, 15.721], [-4.802, 4.788, 15.682], [-11.256, 11.23, 15.726], [-1.557, 1.533, 15.726], [-9.162, 13.78, 17.664], [-9.676, 11.173, 17.45], [-11.204, 15.897, 17.452], [-11.792, 13.213, 17.662], [-16.363, 14.694, 17.615], [-13.777, 15.289, 17.745], [-18.467, 16.694, 17.717], [-15.815, 17.27, 17.515], [-20.469, 18.801, 17.616], [-17.891, 19.347, 17.513], [-19.874, 21.386, 17.745], [-11.2, 11.716, 19.855], [-8.596, 12.312, 19.886], [-13.257, 13.776, 19.885], [-10.658, 14.37, 19.856], [-15.291, 15.83, 19.882], [-12.65, 16.399, 19.866], [-17.323, 17.838, 19.858], [-14.688, 18.405, 19.866], [-19.329, 19.869, 19.88], [-19.951, 17.274, 19.867], [-21.958, 19.313, 19.866], [-10.116, 12.84, 22.02], [-10.697, 10.225, 22.02], [-12.15, 14.875, 22.02], [-12.732, 12.259, 22.02], [-14.185, 16.909, 22.02], [-14.766, 14.294, 22.02], [-16.219, 18.943, 22.02], [-16.8, 16.328, 22.02], [-18.253, 20.978, 22.02], [-18.834, 18.362, 22.02], [-20.869, 20.396, 22.02], [-9.05, 13.906, 24.234], [-9.632, 11.29, 24.234], [-11.085, 15.94, 24.234], [-11.666, 13.325, 24.234], [-16.316, 14.778, 24.234], [-13.7, 15.359, 24.234], [-18.35, 16.812, 24.234], [-15.734, 17.393, 24.234], [-20.384, 18.846, 24.234], [-17.769, 19.428, 24.234], [-19.803, 21.462, 24.234]]}, "notes_on_the_results": {"warnings": ["By PET-MAD's energies of known phases, these two would react, by 0.37 eV an atom. This is their contact before any new phase has grown."]}, "run_times": ["search of a film's placings with PET-MAD (107 atoms): 73 s on 16 vCPUs (AMD EPYC).", "r²SCAN+rVV10 relaxation of a slab, 5 runs (44 to 107 atoms): 59 to 376 s each on 16 vCPUs (AMD EPYC, Intel Xeon)."]}